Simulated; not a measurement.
{"material": "amorphous B₀.₉Al₀.₁O₁.₅ on 4H-SiC", "family": "amorphous insulators on GaN and silicon carbide", "design": {"channel": "4H-SiC", "host": "B", "guest": "Al", "share": 0.1, "nitrogen": 0}, "what": "one periodic stack of amorphous B₀.₉Al₀.₁O₁.₅ and 4H-SiC(0001), with two interfaces", "formula": "Al5B45C120H24O87Si120", "method": "Quenched from the melt with the learned potential PET-MAD, and partly relaxed in r²SCAN with the channel's inner planes held. The barriers use this stack's line-up, HSE06 edges for the channel, and dielectric-dependent PBE0 edges for the vibrating glass. The channel is two mirrored halves, whose backs are capped with hydrogen and face each other across a gap.", "check_against_measurements": {"summary": "Barriers for holes were compared with 18 photoemission values from three groups, mostly of simple oxides on GaN. A change of insulator within one group's values was 0.63 eV off, against 1.03 eV for predicting no change, but among the metal oxides alone it was hardly better than predicting no change. Barriers for electrons failed the same check (1.6 eV off, no better than no change), and oxynitrides, the interface's own dipole and the other properties are unchecked.", "properties": {"barrier for holes": {"bar": "missed, with an error in a change of 0.63 eV, where 0.5 was allowed and predicting no change gives 1.03", "least_change_taken_as_resolved": "0.65 eV"}}, "failed": {"barrier for electrons": "an error in a change of 1.63 eV, against a bar of 0.50 and 1.60 for predicting no change"}}, "known_limit": "Against 12 measured cases on GaN and SiC, ten of this method's conduction edges were within about 0.8 eV, as often high as low. MgO's was about 3 eV too low, and that of an oxide of Al and Ti 1.5 eV too high. So a change in the barrier for electrons between insulators was no better than predicting none.", "caveats": ["By our own rule, a cell is partly crystallised if its cations' strongest Bragg peak is over half a perfect crystal's. Glassy ones have 0.15 to 0.4 of it, and some lie between.", "The hybrid's gaps of these glasses can miss those of real films by about 2 eV either way. Silica's is 9.9 eV against a measured 8.9 (Afanas'ev and Stesmans, 2000), and MgO's barriers on GaN are 2.3 eV for holes and 0.1 for electrons, against a measured 1.2 and 2.8 (Supardan and colleagues, 2019)."], "quench_ps": 13.8, "partly_crystallised": false, "strongest_bragg_peak_of_the_cations": 0.178, "barriers_ev": {"electrons": 3.097, "holes": 3.797}, "r2scan_gap_at_one_k_point_ev": 0.66, "largest_force_left_ev_angstrom": 0.199, "structure_from_learned_potential": {"lattice_angstrom": [[9.228, 5.328, 0.0], [-9.228, 5.328, 0.0], [0.0, 0.0, 47.62]], "sites_fractional": [["Si", 0.9997, 0.5029, 0.5742], ["Si", 0.1613, 0.8261, 0.5765], ["Si", 0.9941, 0.0022, 0.5763], ["Si", 0.1678, 0.3421, 0.5764], ["Si", 0.3336, 0.6656, 0.5743], ["Si", 0.3322, 0.1696, 0.5753], ["Si", 0.495, 0.4925, 0.5749], ["Si", 0.6721, 0.8419, 0.5763], ["Si", 0.504, 0.0088, 0.5773], ["Si", 0.6659, 0.3303, 0.5738], ["Si", 0.8283, 0.6668, 0.5766], ["Si", 0.834, 0.1625, 0.5755], ["C", 0.1676, 0.667, 0.5612], ["C", 0.33, 0.9986, 0.5645], ["C", 0.1649, 0.1707, 0.5636], ["C", 0.3341, 0.5005, 0.5612], ["C", 0.5002, 0.8378, 0.5642], ["C", 0.4998, 0.3311, 0.5609], ["C", 0.662, 0.6661, 0.5638], ["C", 0.8335, 0.0006, 0.56], ["C", 0.6686, 0.1663, 0.5615], ["C", 0.8313, 0.5019, 0.5625], ["C", 0.998, 0.8335, 0.5636], ["C", 0.9989, 0.3349, 0.5629], ["Si", 0.1669, 0.6669, 0.5222], ["Si", 0.3326, 0.9994, 0.5235], ["Si", 0.1659, 0.1676, 0.5233], ["Si", 0.3333, 0.4997, 0.5222], ["Si", 0.5006, 0.835, 0.5234], ["Si", 0.4998, 0.3329, 0.522], ["Si", 0.666, 0.6668, 0.5233], ["Si", 0.8333, 0.0, 0.522], ["Si", 0.667, 0.1659, 0.5225], ["Si", 0.8329, 0.5006, 0.5227], ["Si", 0.9994, 0.8334, 0.5234], ["Si", 0.9998, 0.3332, 0.5229], ["C", 0.1667, 0.5, 0.5095], ["C", 0.3333, 0.8333, 0.5095], ["C", 0.1667, 1.0, 0.5095], ["C", 0.3333, 0.3333, 0.5095], ["C", 0.5, 0.6667, 0.5095], ["C", 0.5, 0.1667, 0.5095], ["C", 0.6667, 0.5, 0.5095], ["C", 0.8333, 0.8333, 0.5095], ["C", 0.6667, 1.0, 0.5095], ["C", 0.8333, 0.3333, 0.5095], ["C", 0.0, 0.6667, 0.5095], ["C", 0.0, 0.1667, 0.5095], ["Si", 0.1667, 0.5, 0.4697], ["Si", 0.3333, 0.8333, 0.4697], ["Si", 0.1667, 1.0, 0.4697], ["Si", 0.3333, 0.3333, 0.4697], ["Si", 0.5, 0.6667, 0.4697], ["Si", 0.5, 0.1667, 0.4697], ["Si", 0.6667, 0.5, 0.4697], ["Si", 0.8333, 0.8333, 0.4697], ["Si", 0.6667, 1.0, 0.4697], ["Si", 0.8333, 0.3333, 0.4697], ["Si", 0.0, 0.6667, 0.4697], ["Si", 0.0, 0.1667, 0.4697], ["C", 0.1667, 0.6667, 0.4565], ["C", 0.3333, 0.0, 0.4565], ["C", 0.1667, 0.1667, 0.4565], ["C", 0.3333, 0.5, 0.4565], ["C", 0.5, 0.8333, 0.4565], ["C", 0.5, 0.3333, 0.4565], ["C", 0.6667, 0.6667, 0.4565], ["C", 0.8333, 0.0, 0.4565], ["C", 0.6667, 0.1667, 0.4565], ["C", 0.8333, 0.5, 0.4565], ["C", 0.0, 0.8333, 0.4565], ["C", 0.0, 0.3333, 0.4565], ["Si", 0.1667, 0.6667, 0.4168], ["Si", 0.3333, 0.0, 0.4168], ["Si", 0.1667, 0.1667, 0.4168], ["Si", 0.3333, 0.5, 0.4168], ["Si", 0.5, 0.8333, 0.4168], ["Si", 0.5, 0.3333, 0.4168], ["Si", 0.6667, 0.6667, 0.4168], ["Si", 0.8333, 0.0, 0.4168], ["Si", 0.6667, 0.1667, 0.4168], ["Si", 0.8333, 0.5, 0.4168], ["Si", 0.0, 0.8333, 0.4168], ["Si", 0.0, 0.3333, 0.4168], ["C", 1.0, 0.5, 0.4037], ["C", 0.1667, 0.8333, 0.4037], ["C", 0.0, 0.0, 0.4037], ["C", 0.1667, 0.3333, 0.4037], ["C", 0.3333, 0.6667, 0.4037], ["C", 0.3333, 0.1667, 0.4037], ["C", 0.5, 0.5, 0.4037], ["C", 0.6667, 0.8333, 0.4037], ["C", 0.5, 1.0, 0.4037], ["C", 0.6667, 0.3333, 0.4037], ["C", 0.8333, 0.6667, 0.4037], ["C", 0.8333, 0.1667, 0.4037], ["Si", 1.0, 0.5, 0.364], ["Si", 0.1667, 0.8333, 0.364], ["Si", 0.0, 0.0, 0.364], ["Si", 0.1667, 0.3333, 0.364], ["Si", 0.3333, 0.6667, 0.364], ["Si", 0.3333, 0.1667, 0.364], ["Si", 0.5, 0.5, 0.364], ["Si", 0.6667, 0.8333, 0.364], ["Si", 0.5, 1.0, 0.364], ["Si", 0.6667, 0.3333, 0.364], ["Si", 0.8333, 0.6667, 0.364], ["Si", 0.8333, 0.1667, 0.364], ["C", 0.1667, 0.6667, 0.3507], ["C", 0.3333, 0.0, 0.3507], ["C", 0.1667, 0.1667, 0.3507], ["C", 0.3333, 0.5, 0.3507], ["C", 0.5, 0.8333, 0.3507], ["C", 0.5, 0.3333, 0.3507], ["C", 0.6667, 0.6667, 0.3507], ["C", 0.8333, 0.0, 0.3507], ["C", 0.6667, 0.1667, 0.3507], ["C", 0.8333, 0.5, 0.3507], ["C", 0.0, 0.8333, 0.3507], ["C", 0.0, 0.3333, 0.3507], ["H", 0.1667, 0.6667, 0.3283], ["H", 0.3333, 0.0, 0.3283], ["H", 0.1667, 0.1667, 0.3283], ["H", 0.3333, 0.5, 0.3283], ["H", 0.5, 0.8333, 0.3283], ["H", 0.5, 0.3333, 0.3283], ["H", 0.6667, 0.6667, 0.3283], ["H", 0.8333, 0.0, 0.3283], ["H", 0.6667, 0.1667, 0.3283], ["H", 0.8333, 0.5, 0.3283], ["H", 0.0, 0.8333, 0.3283], ["H", 0.0, 0.3333, 0.3283], ["Si", 0.0105, 0.5078, 0.0004], ["Si", 0.1698, 0.8375, 0.0016], ["Si", 0.0011, 0.0025, 0.0004], ["Si", 0.1634, 0.332, 0.9972], ["Si", 0.3324, 0.6692, 0.0015], ["Si", 0.3302, 0.1643, 0.0002], ["Si", 0.4992, 0.5004, 0.9992], ["Si", 0.6664, 0.8372, 0.9995], ["Si", 0.5015, 0.0016, 0.9997], ["Si", 0.6643, 0.3332, 0.9996], ["Si", 0.8346, 0.6679, 0.0074], ["Si", 0.833, 0.1791, 0.9972], ["C", 0.169, 0.6726, 0.0148], ["C", 0.3356, 0.0021, 0.0141], ["C", 0.166, 0.1693, 0.0132], ["C", 0.3317, 0.4991, 0.0121], ["C", 0.5009, 0.8341, 0.0135], ["C", 0.4975, 0.3336, 0.0124], ["C", 0.6669, 0.6684, 0.0129], ["C", 0.8343, 0.0062, 0.0109], ["C", 0.6662, 0.1687, 0.0134], ["C", 0.8369, 0.5013, 0.0127], ["C", 0.0004, 0.8353, 0.0145], ["C", 0.0025, 0.3375, 0.0125], ["Si", 0.1674, 0.6679, 0.0537], ["Si", 0.3345, 0.0006, 0.0532], ["Si", 0.1666, 0.1681, 0.0527], ["Si", 0.3322, 0.4986, 0.0523], ["Si", 0.5003, 0.8339, 0.0529], ["Si", 0.4986, 0.3324, 0.0524], ["Si", 0.6659, 0.667, 0.0535], ["Si", 0.8336, 0.0023, 0.0519], ["Si", 0.6664, 0.1666, 0.0525], ["Si", 0.8342, 0.4993, 0.0534], ["Si", 0.0005, 0.8341, 0.0541], ["Si", 0.0007, 0.3336, 0.0522], ["C", 0.1667, 0.5, 0.066], ["C", 0.3333, 0.8333, 0.066], ["C", 0.1667, 1.0, 0.066], ["C", 0.3333, 0.3333, 0.066], ["C", 0.5, 0.6667, 0.066], ["C", 0.5, 0.1667, 0.066], ["C", 0.6667, 0.5, 0.066], ["C", 0.8333, 0.8333, 0.066], ["C", 0.6667, 1.0, 0.066], ["C", 0.8333, 0.3333, 0.066], ["C", 0.0, 0.6667, 0.066], ["C", 0.0, 0.1667, 0.066], ["Si", 0.1667, 0.5, 0.1057], ["Si", 0.3333, 0.8333, 0.1057], ["Si", 0.1667, 1.0, 0.1057], ["Si", 0.3333, 0.3333, 0.1057], ["Si", 0.5, 0.6667, 0.1057], ["Si", 0.5, 0.1667, 0.1057], ["Si", 0.6667, 0.5, 0.1057], ["Si", 0.8333, 0.8333, 0.1057], ["Si", 0.6667, 1.0, 0.1057], ["Si", 0.8333, 0.3333, 0.1057], ["Si", 0.0, 0.6667, 0.1057], ["Si", 0.0, 0.1667, 0.1057], ["C", 0.1667, 0.6667, 0.119], ["C", 0.3333, 0.0, 0.119], ["C", 0.1667, 0.1667, 0.119], ["C", 0.3333, 0.5, 0.119], ["C", 0.5, 0.8333, 0.119], ["C", 0.5, 0.3333, 0.119], ["C", 0.6667, 0.6667, 0.119], ["C", 0.8333, 0.0, 0.119], ["C", 0.6667, 0.1667, 0.119], ["C", 0.8333, 0.5, 0.119], ["C", 0.0, 0.8333, 0.119], ["C", 0.0, 0.3333, 0.119], ["Si", 0.1667, 0.6667, 0.1586], ["Si", 0.3333, 0.0, 0.1586], ["Si", 0.1667, 0.1667, 0.1586], ["Si", 0.3333, 0.5, 0.1586], ["Si", 0.5, 0.8333, 0.1586], ["Si", 0.5, 0.3333, 0.1586], ["Si", 0.6667, 0.6667, 0.1586], ["Si", 0.8333, 0.0, 0.1586], ["Si", 0.6667, 0.1667, 0.1586], ["Si", 0.8333, 0.5, 0.1586], ["Si", 0.0, 0.8333, 0.1586], ["Si", 0.0, 0.3333, 0.1586], ["C", 1.0, 0.5, 0.1717], ["C", 0.1667, 0.8333, 0.1717], ["C", 0.0, 0.0, 0.1717], ["C", 0.1667, 0.3333, 0.1717], ["C", 0.3333, 0.6667, 0.1717], ["C", 0.3333, 0.1667, 0.1717], ["C", 0.5, 0.5, 0.1717], ["C", 0.6667, 0.8333, 0.1717], ["C", 0.5, 1.0, 0.1717], ["C", 0.6667, 0.3333, 0.1717], ["C", 0.8333, 0.6667, 0.1717], ["C", 0.8333, 0.1667, 0.1717], ["Si", 1.0, 0.5, 0.2115], ["Si", 0.1667, 0.8333, 0.2115], ["Si", 0.0, 0.0, 0.2115], ["Si", 0.1667, 0.3333, 0.2115], ["Si", 0.3333, 0.6667, 0.2115], ["Si", 0.3333, 0.1667, 0.2115], ["Si", 0.5, 0.5, 0.2115], ["Si", 0.6667, 0.8333, 0.2115], ["Si", 0.5, 1.0, 0.2115], ["Si", 0.6667, 0.3333, 0.2115], ["Si", 0.8333, 0.6667, 0.2115], ["Si", 0.8333, 0.1667, 0.2115], ["C", 0.1667, 0.6667, 0.2247], ["C", 0.3333, 0.0, 0.2247], ["C", 0.1667, 0.1667, 0.2247], ["C", 0.3333, 0.5, 0.2247], ["C", 0.5, 0.8333, 0.2247], ["C", 0.5, 0.3333, 0.2247], ["C", 0.6667, 0.6667, 0.2247], ["C", 0.8333, 0.0, 0.2247], ["C", 0.6667, 0.1667, 0.2247], ["C", 0.8333, 0.5, 0.2247], ["C", 0.0, 0.8333, 0.2247], ["C", 0.0, 0.3333, 0.2247], ["H", 0.1667, 0.6667, 0.2472], ["H", 0.3333, 0.0, 0.2472], ["H", 0.1667, 0.1667, 0.2472], ["H", 0.3333, 0.5, 0.2472], ["H", 0.5, 0.8333, 0.2472], ["H", 0.5, 0.3333, 0.2472], ["H", 0.6667, 0.6667, 0.2472], ["H", 0.8333, 0.0, 0.2472], ["H", 0.6667, 0.1667, 0.2472], ["H", 0.8333, 0.5, 0.2472], ["H", 0.0, 0.8333, 0.2472], ["H", 0.0, 0.3333, 0.2472], ["O", 0.8307, 0.6505, 0.763], ["O", 0.521, 0.0477, 0.6116], ["O", 0.5917, 0.6385, 0.8157], ["O", 0.0344, 0.2111, 0.8182], ["B", 0.4765, 0.6681, 0.827], ["O", 0.3802, 0.3189, 0.6511], ["B", 0.8376, 0.0089, 0.6195], ["O", 0.0468, 0.5372, 0.9667], ["O", 0.0313, 0.9876, 0.9671], ["O", 0.8218, 0.6605, 0.611], ["B", 0.8976, 0.5185, 0.8973], ["O", 0.9379, 0.5062, 0.7732], ["O", 0.4276, 0.2629, 0.8872], ["O", 0.5959, 0.2068, 0.6517], ["B", 0.8837, 0.7508, 0.886], ["B", 0.3607, 0.6598, 0.6651], ["B", 0.2849, 0.6178, 0.7334], ["O", 0.8981, 0.7771, 0.8066], ["B", 0.5893, 0.7942, 0.9403], ["O", 0.8917, 0.7656, 0.6559], ["O", 0.7183, 0.7509, 0.6896], ["O", 0.6176, 0.127, 0.9249], ["Al", 0.6423, 0.9176, 0.8027], ["O", 0.415, 0.179, 0.7271], ["O", 0.7199, 0.4865, 0.8324], ["B", 0.5923, 0.1843, 0.6233], ["O", 0.0451, 0.3626, 0.7817], ["B", 0.6293, 0.3857, 0.814], ["O", 0.9112, 0.0427, 0.8698], ["O", 0.8132, 0.4341, 0.6581], ["O", 0.4939, 0.5072, 0.8765], ["O", 0.5076, 0.5121, 0.9657], ["B", 0.4943, 0.4051, 0.8946], ["O", 0.3995, 0.9952, 0.6948], ["O", 0.9741, 0.5471, 0.6964], ["O", 0.2719, 0.4996, 0.7207], ["O", 0.7803, 0.2238, 0.8425], ["B", 0.095, 0.6525, 0.7078], ["O", 0.9536, 0.8605, 0.9034], ["O", 0.0228, 0.5233, 0.8881], ["O", 0.8325, 0.2112, 0.9643], ["B", 0.838, 0.5285, 0.7588], ["B", 0.5107, 0.7115, 0.7626], ["O", 0.4892, 0.795, 0.8223], ["O", 0.4007, 0.4108, 0.6962], ["B", 0.1044, 0.283, 0.9346], ["O", 0.0488, 0.6387, 0.6511], ["O", 0.1406, 0.7877, 0.6108], ["O", 0.2914, 0.1235, 0.9665], ["O", 0.5, 0.9942, 0.9662], ["Al", 0.0457, 0.0463, 0.8952], ["B", 0.7426, 0.1568, 0.6941], ["B", 0.3056, 0.2131, 0.8705], ["O", 0.8721, 0.2971, 0.7453], ["O", 0.9608, 0.8577, 0.7018], ["O", 0.6944, 0.0963, 0.8], ["O", 0.5699, 0.6727, 0.9269], ["B", 0.0634, 0.6517, 0.6227], ["B", 0.0932, 0.4989, 0.9096], ["O", 0.6559, 0.3113, 0.6079], ["O", 0.7036, 0.8762, 0.6093], ["O", 0.3142, 0.7537, 0.6742], ["O", 0.9991, 0.8995, 0.764], ["B", 0.1009, 0.9044, 0.6992], ["B", 0.6957, 0.193, 0.8191], ["B", 0.3298, 0.4102, 0.7193], ["B", 0.3187, 0.2008, 0.7437], ["Al", 0.8873, 0.146, 0.8392], ["O", 0.6459, 0.6553, 0.6435], ["O", 0.1734, 0.6488, 0.7292], ["O", 0.4697, 0.4543, 0.6088], ["Al", 0.7447, 0.2847, 0.941], ["O", 0.1534, 0.3271, 0.9628], ["O", 0.9681, 0.0059, 0.6096], ["O", 0.37, 0.5539, 0.8406], ["O", 0.7766, 0.9445, 0.8308], ["O", 0.3239, 0.6448, 0.6087], ["B", 0.557, 0.0044, 0.939], ["O", 0.2673, 0.5326, 0.6519], ["O", 0.3032, 0.3187, 0.7414], ["O", 0.6768, 0.0123, 0.6866], ["O", 0.0703, 0.3654, 0.917], ["O", 0.206, 0.0433, 0.7009], ["O", 0.2322, 0.0923, 0.7615], ["B", 0.8, 0.0705, 0.6686], ["B", 0.9532, 0.3879, 0.7665], ["B", 0.855, 0.7917, 0.6818], ["O", 0.6711, 0.3472, 0.9667], ["O", 0.5976, 0.4007, 0.6776], ["O", 0.6285, 0.8315, 0.7714], ["B", 0.3988, 0.3236, 0.6228], ["O", 0.8588, 0.6154, 0.8854], ["B", 0.5428, 0.5391, 0.7916], ["O", 0.3106, 0.6674, 0.9676], ["O", 0.8354, 0.0035, 0.6498], ["O", 0.8134, 0.7808, 0.8606], ["O", 0.1918, 0.0819, 0.8745], ["B", 0.7703, 0.3184, 0.7318], ["O", 0.662, 0.83, 0.9659], ["O", 0.0083, 0.5235, 0.6083], ["O", 0.55, 0.4176, 0.7942], ["O", 0.3419, 0.192, 0.6096], ["O", 0.4928, 0.6955, 0.6741], ["O", 0.5415, 0.4397, 0.9215], ["O", 0.1545, 0.8041, 0.6972], ["B", 0.6188, 0.7014, 0.6682], ["B", 0.3063, 0.8586, 0.687], ["B", 0.1634, 0.9934, 0.9639], ["O", 0.1643, 0.8639, 0.9675], ["B", 0.7852, 0.697, 0.6358], ["O", 0.1842, 0.3807, 0.6107], ["B", 0.3477, 0.077, 0.7074], ["O", 0.8204, 0.4289, 0.9179], ["O", 0.6094, 0.2509, 0.8125], ["O", 0.8361, 0.1402, 0.6091], ["B", 0.8315, 0.918, 0.8543], ["B", 0.6687, 0.3463, 0.6626], ["O", 0.1882, 0.6173, 0.9252], ["O", 0.744, 0.4261, 0.7403], ["B", 0.9423, 0.5371, 0.6674], ["O", 0.0917, 0.1621, 0.9235], ["Al", 0.766, 0.6635, 0.8291], ["B", 0.5429, 0.5441, 0.9378], ["B", 0.0409, 0.2369, 0.7903], ["B", 0.1817, 0.6079, 0.9533], ["B", 0.2564, 0.5152, 0.6233], ["B", 0.9112, 0.7768, 0.7784], ["O", 0.5495, 0.8812, 0.9279], ["O", 0.3999, 0.716, 0.7485], ["O", 0.4873, 0.5738, 0.7696], ["O", 0.2963, 0.312, 0.8527], ["O", 0.8704, 0.2154, 0.6785], ["B", 0.0878, 0.0451, 0.7669], ["O", 0.6936, 0.2264, 0.7106], ["B", 0.3878, 0.4558, 0.8561], ["B", 0.4596, 0.3759, 0.6746], ["O", 0.0376, 0.1375, 0.7717]]}, "structure_after_r2scan": {"lattice_angstrom": [[9.228, 5.328, 0.0], [-9.228, 5.328, 0.0], [0.0, 0.0, 47.62]], "sites_fractional": [["Si", 0.0007, 0.5031, 0.5739], ["Si", 0.1637, 0.8269, 0.576], ["Si", 0.9943, 0.0011, 0.5762], ["Si", 0.1684, 0.3408, 0.5761], ["Si", 0.3338, 0.6645, 0.5742], ["Si", 0.3333, 0.1699, 0.5753], ["Si", 0.497, 0.4931, 0.5748], ["Si", 0.6716, 0.8401, 0.5759], ["Si", 0.5045, 0.007, 0.5766], ["Si", 0.6663, 0.3292, 0.5737], ["Si", 0.8308, 0.6672, 0.5762], ["Si", 0.8343, 0.1619, 0.5752], ["C", 0.1687, 0.6669, 0.561], ["C", 0.3314, 0.9992, 0.5644], ["C", 0.1654, 0.1694, 0.5638], ["C", 0.3352, 0.4999, 0.5612], ["C", 0.5001, 0.8362, 0.5639], ["C", 0.5009, 0.3312, 0.561], ["C", 0.6636, 0.6658, 0.5637], ["C", 0.8338, 0.9999, 0.5599], ["C", 0.6695, 0.1659, 0.5613], ["C", 0.8317, 0.501, 0.5626], ["C", 0.9997, 0.8339, 0.5635], ["C", 0.9994, 0.3344, 0.563], ["Si", 0.1672, 0.6669, 0.5221], ["Si", 0.3328, 0.9995, 0.5234], ["Si", 0.1659, 0.1673, 0.5233], ["Si", 0.3336, 0.4996, 0.5223], ["Si", 0.5003, 0.8344, 0.5233], ["Si", 0.5001, 0.3329, 0.5221], ["Si", 0.6661, 0.6666, 0.5233], ["Si", 0.8334, 0.9999, 0.522], ["Si", 0.6672, 0.1659, 0.5224], ["Si", 0.8328, 0.5002, 0.5227], ["Si", 0.9998, 0.8336, 0.5233], ["Si", 0.9999, 0.3331, 0.5229], ["C", 0.1667, 0.5, 0.5095], ["C", 0.3333, 0.8333, 0.5095], ["C", 0.1667, 1.0, 0.5095], ["C", 0.3333, 0.3333, 0.5095], ["C", 0.5, 0.6667, 0.5095], ["C", 0.5, 0.1667, 0.5095], ["C", 0.6667, 0.5, 0.5095], ["C", 0.8333, 0.8333, 0.5095], ["C", 0.6667, 1.0, 0.5095], ["C", 0.8333, 0.3333, 0.5095], ["C", 0.0, 0.6667, 0.5095], ["C", 0.0, 0.1667, 0.5095], ["Si", 0.1667, 0.5, 0.4697], ["Si", 0.3333, 0.8333, 0.4697], ["Si", 0.1667, 1.0, 0.4697], ["Si", 0.3333, 0.3333, 0.4697], ["Si", 0.5, 0.6667, 0.4697], ["Si", 0.5, 0.1667, 0.4697], ["Si", 0.6667, 0.5, 0.4697], ["Si", 0.8333, 0.8333, 0.4697], ["Si", 0.6667, 1.0, 0.4697], ["Si", 0.8333, 0.3333, 0.4697], ["Si", 0.0, 0.6667, 0.4697], ["Si", 0.0, 0.1667, 0.4697], ["C", 0.1667, 0.6667, 0.4565], ["C", 0.3333, 0.0, 0.4565], ["C", 0.1667, 0.1667, 0.4565], ["C", 0.3333, 0.5, 0.4565], ["C", 0.5, 0.8333, 0.4565], ["C", 0.5, 0.3333, 0.4565], ["C", 0.6667, 0.6667, 0.4565], ["C", 0.8333, 0.0, 0.4565], ["C", 0.6667, 0.1667, 0.4565], ["C", 0.8333, 0.5, 0.4565], ["C", 0.0, 0.8333, 0.4565], ["C", 0.0, 0.3333, 0.4565], ["Si", 0.1667, 0.6667, 0.4168], ["Si", 0.3333, 0.0, 0.4168], ["Si", 0.1667, 0.1667, 0.4168], ["Si", 0.3333, 0.5, 0.4168], ["Si", 0.5, 0.8333, 0.4168], ["Si", 0.5, 0.3333, 0.4168], ["Si", 0.6667, 0.6667, 0.4168], ["Si", 0.8333, 0.0, 0.4168], ["Si", 0.6667, 0.1667, 0.4168], ["Si", 0.8333, 0.5, 0.4168], ["Si", 0.0, 0.8333, 0.4168], ["Si", 0.0, 0.3333, 0.4168], ["C", 1.0, 0.5, 0.4037], ["C", 0.1667, 0.8333, 0.4037], ["C", 0.0, 0.0, 0.4037], ["C", 0.1667, 0.3333, 0.4037], ["C", 0.3333, 0.6667, 0.4037], ["C", 0.3333, 0.1667, 0.4037], ["C", 0.5, 0.5, 0.4037], ["C", 0.6667, 0.8333, 0.4037], ["C", 0.5, 1.0, 0.4037], ["C", 0.6667, 0.3333, 0.4037], ["C", 0.8333, 0.6667, 0.4037], ["C", 0.8333, 0.1667, 0.4037], ["Si", 1.0, 0.5, 0.364], ["Si", 0.1667, 0.8333, 0.364], ["Si", 0.0, 0.0, 0.364], ["Si", 0.1667, 0.3333, 0.364], ["Si", 0.3333, 0.6667, 0.364], ["Si", 0.3333, 0.1667, 0.364], ["Si", 0.5, 0.5, 0.364], ["Si", 0.6667, 0.8333, 0.364], ["Si", 0.5, 1.0, 0.364], ["Si", 0.6667, 0.3333, 0.364], ["Si", 0.8333, 0.6667, 0.364], ["Si", 0.8333, 0.1667, 0.364], ["C", 0.1667, 0.6667, 0.3507], ["C", 0.3333, 0.0, 0.3507], ["C", 0.1667, 0.1667, 0.3507], ["C", 0.3333, 0.5, 0.3507], ["C", 0.5, 0.8333, 0.3507], ["C", 0.5, 0.3333, 0.3507], ["C", 0.6667, 0.6667, 0.3507], ["C", 0.8333, 0.0, 0.3507], ["C", 0.6667, 0.1667, 0.3507], ["C", 0.8333, 0.5, 0.3507], ["C", 0.0, 0.8333, 0.3507], ["C", 0.0, 0.3333, 0.3507], ["H", 0.1667, 0.6667, 0.3283], ["H", 0.3333, 0.0, 0.3283], ["H", 0.1667, 0.1667, 0.3283], ["H", 0.3333, 0.5, 0.3283], ["H", 0.5, 0.8333, 0.3283], ["H", 0.5, 0.3333, 0.3283], ["H", 0.6667, 0.6667, 0.3283], ["H", 0.8333, 0.0, 0.3283], ["H", 0.6667, 0.1667, 0.3283], ["H", 0.8333, 0.5, 0.3283], ["H", 0.0, 0.8333, 0.3283], ["H", 0.0, 0.3333, 0.3283], ["Si", 0.0088, 0.5041, 0.0], ["Si", 0.169, 0.8337, 0.0015], ["Si", 0.9997, 0.9983, 0.0006], ["Si", 0.161, 0.3273, 0.9975], ["Si", 0.3313, 0.6657, 0.0013], ["Si", 0.3293, 0.1614, 0.0], ["Si", 0.4973, 0.4972, 0.9996], ["Si", 0.6651, 0.833, 0.9992], ["Si", 0.5, 0.9981, 0.9997], ["Si", 0.6624, 0.3296, 0.9994], ["Si", 0.8335, 0.6655, 0.0073], ["Si", 0.8312, 0.1741, 0.9974], ["C", 0.1679, 0.6692, 0.0146], ["C", 0.335, 0.9993, 0.014], ["C", 0.1649, 0.1662, 0.0133], ["C", 0.3299, 0.496, 0.0121], ["C", 0.5, 0.8311, 0.0132], ["C", 0.4966, 0.3311, 0.0124], ["C", 0.6654, 0.6655, 0.013], ["C", 0.8328, 0.0022, 0.0108], ["C", 0.6648, 0.1655, 0.0133], ["C", 0.8354, 0.4984, 0.0122], ["C", 0.9994, 0.8317, 0.0147], ["C", 0.0004, 0.3339, 0.0124], ["Si", 0.1672, 0.6675, 0.0535], ["Si", 0.3344, 0.0001, 0.0531], ["Si", 0.1664, 0.1676, 0.0527], ["Si", 0.3317, 0.4979, 0.0523], ["Si", 0.5001, 0.8334, 0.0527], ["Si", 0.4982, 0.3316, 0.0524], ["Si", 0.6659, 0.6666, 0.0535], ["Si", 0.8333, 0.0015, 0.0519], ["Si", 0.666, 0.166, 0.0525], ["Si", 0.834, 0.499, 0.0533], ["Si", 0.0003, 0.8333, 0.0541], ["Si", 0.0004, 0.3331, 0.0522], ["C", 0.1667, 0.5, 0.066], ["C", 0.3333, 0.8333, 0.066], ["C", 0.1667, 1.0, 0.066], ["C", 0.3333, 0.3333, 0.066], ["C", 0.5, 0.6667, 0.066], ["C", 0.5, 0.1667, 0.066], ["C", 0.6667, 0.5, 0.066], ["C", 0.8333, 0.8333, 0.066], ["C", 0.6667, 1.0, 0.066], ["C", 0.8333, 0.3333, 0.066], ["C", 0.0, 0.6667, 0.066], ["C", 0.0, 0.1667, 0.066], ["Si", 0.1667, 0.5, 0.1057], ["Si", 0.3333, 0.8333, 0.1057], ["Si", 0.1667, 1.0, 0.1057], ["Si", 0.3333, 0.3333, 0.1057], ["Si", 0.5, 0.6667, 0.1057], ["Si", 0.5, 0.1667, 0.1057], ["Si", 0.6667, 0.5, 0.1057], ["Si", 0.8333, 0.8333, 0.1057], ["Si", 0.6667, 1.0, 0.1057], ["Si", 0.8333, 0.3333, 0.1057], ["Si", 0.0, 0.6667, 0.1057], ["Si", 0.0, 0.1667, 0.1057], ["C", 0.1667, 0.6667, 0.119], ["C", 0.3333, 0.0, 0.119], ["C", 0.1667, 0.1667, 0.119], ["C", 0.3333, 0.5, 0.119], ["C", 0.5, 0.8333, 0.119], ["C", 0.5, 0.3333, 0.119], ["C", 0.6667, 0.6667, 0.119], ["C", 0.8333, 0.0, 0.119], ["C", 0.6667, 0.1667, 0.119], ["C", 0.8333, 0.5, 0.119], ["C", 0.0, 0.8333, 0.119], ["C", 0.0, 0.3333, 0.119], ["Si", 0.1667, 0.6667, 0.1586], ["Si", 0.3333, 0.0, 0.1586], ["Si", 0.1667, 0.1667, 0.1586], ["Si", 0.3333, 0.5, 0.1586], ["Si", 0.5, 0.8333, 0.1586], ["Si", 0.5, 0.3333, 0.1586], ["Si", 0.6667, 0.6667, 0.1586], ["Si", 0.8333, 0.0, 0.1586], ["Si", 0.6667, 0.1667, 0.1586], ["Si", 0.8333, 0.5, 0.1586], ["Si", 0.0, 0.8333, 0.1586], ["Si", 0.0, 0.3333, 0.1586], ["C", 1.0, 0.5, 0.1717], ["C", 0.1667, 0.8333, 0.1717], ["C", 0.0, 0.0, 0.1717], ["C", 0.1667, 0.3333, 0.1717], ["C", 0.3333, 0.6667, 0.1717], ["C", 0.3333, 0.1667, 0.1717], ["C", 0.5, 0.5, 0.1717], ["C", 0.6667, 0.8333, 0.1717], ["C", 0.5, 1.0, 0.1717], ["C", 0.6667, 0.3333, 0.1717], ["C", 0.8333, 0.6667, 0.1717], ["C", 0.8333, 0.1667, 0.1717], ["Si", 1.0, 0.5, 0.2115], ["Si", 0.1667, 0.8333, 0.2115], ["Si", 0.0, 0.0, 0.2115], ["Si", 0.1667, 0.3333, 0.2115], ["Si", 0.3333, 0.6667, 0.2115], ["Si", 0.3333, 0.1667, 0.2115], ["Si", 0.5, 0.5, 0.2115], ["Si", 0.6667, 0.8333, 0.2115], ["Si", 0.5, 1.0, 0.2115], ["Si", 0.6667, 0.3333, 0.2115], ["Si", 0.8333, 0.6667, 0.2115], ["Si", 0.8333, 0.1667, 0.2115], ["C", 0.1667, 0.6667, 0.2247], ["C", 0.3333, 0.0, 0.2247], ["C", 0.1667, 0.1667, 0.2247], ["C", 0.3333, 0.5, 0.2247], ["C", 0.5, 0.8333, 0.2247], ["C", 0.5, 0.3333, 0.2247], ["C", 0.6667, 0.6667, 0.2247], ["C", 0.8333, 0.0, 0.2247], ["C", 0.6667, 0.1667, 0.2247], ["C", 0.8333, 0.5, 0.2247], ["C", 0.0, 0.8333, 0.2247], ["C", 0.0, 0.3333, 0.2247], ["H", 0.1667, 0.6667, 0.2472], ["H", 0.3333, 0.0, 0.2472], ["H", 0.1667, 0.1667, 0.2472], ["H", 0.3333, 0.5, 0.2472], ["H", 0.5, 0.8333, 0.2472], ["H", 0.5, 0.3333, 0.2472], ["H", 0.6667, 0.6667, 0.2472], ["H", 0.8333, 0.0, 0.2472], ["H", 0.6667, 0.1667, 0.2472], ["H", 0.8333, 0.5, 0.2472], ["H", 0.0, 0.8333, 0.2472], ["H", 0.0, 0.3333, 0.2472], ["O", 0.9132, 0.6842, 0.7671], ["O", 0.5252, 0.0433, 0.6108], ["O", 0.5788, 0.5906, 0.8184], ["O", 0.9845, 0.1596, 0.829], ["B", 0.4462, 0.5981, 0.8258], ["O", 0.4051, 0.3222, 0.6516], ["B", 0.8332, 0.0045, 0.6194], ["O", 0.0459, 0.5304, 0.9663], ["O", 0.0298, 0.9792, 0.9676], ["O", 0.8319, 0.6648, 0.6106], ["B", 0.8945, 0.4967, 0.8974], ["O", 0.9833, 0.5179, 0.7836], ["O", 0.3629, 0.2122, 0.8952], ["O", 0.63, 0.1987, 0.6511], ["B", 0.8517, 0.7117, 0.8906], ["B", 0.3908, 0.6382, 0.6671], ["B", 0.317, 0.5657, 0.7325], ["O", 0.877, 0.7063, 0.8156], ["B", 0.5833, 0.7814, 0.9405], ["O", 0.9137, 0.7611, 0.656], ["O", 0.7444, 0.7207, 0.6926], ["O", 0.6139, 0.1142, 0.9243], ["Al", 0.6092, 0.863, 0.8073], ["O", 0.4248, 0.1145, 0.7398], ["O", 0.6719, 0.423, 0.8415], ["B", 0.6057, 0.1778, 0.6228], ["O", 0.0606, 0.3573, 0.7985], ["B", 0.6013, 0.3345, 0.8199], ["O", 0.8559, 0.9881, 0.8776], ["O", 0.8427, 0.4333, 0.6561], ["O", 0.4382, 0.4475, 0.877], ["O", 0.5022, 0.5061, 0.9661], ["B", 0.4418, 0.3588, 0.8978], ["O", 0.4298, 0.9712, 0.701], ["O", 0.0091, 0.5162, 0.6937], ["O", 0.3161, 0.4501, 0.7216], ["O", 0.7209, 0.1649, 0.8509], ["B", 0.128, 0.6086, 0.7072], ["O", 0.9108, 0.813, 0.9099], ["O", 0.0194, 0.5033, 0.888], ["O", 0.8289, 0.2005, 0.9641], ["B", 0.9054, 0.5527, 0.7653], ["B", 0.5359, 0.6829, 0.7633], ["O", 0.4483, 0.7201, 0.8213], ["O", 0.4112, 0.3143, 0.7008], ["B", 0.0885, 0.2625, 0.9359], ["O", 0.0798, 0.6397, 0.651], ["O", 0.1499, 0.791, 0.6103], ["O", 0.2898, 0.1199, 0.9664], ["O", 0.4965, 0.9875, 0.9661], ["Al", 0.9992, 0.9991, 0.9013], ["B", 0.798, 0.1656, 0.7003], ["B", 0.2555, 0.152, 0.875], ["O", 0.915, 0.3017, 0.7577], ["O", 0.9857, 0.7984, 0.7035], ["O", 0.6434, 0.0362, 0.8083], ["O", 0.5617, 0.6591, 0.9265], ["B", 0.0805, 0.6557, 0.6223], ["B", 0.09, 0.4797, 0.9097], ["O", 0.6564, 0.3066, 0.608], ["O", 0.7012, 0.8725, 0.6089], ["O", 0.3696, 0.7526, 0.6743], ["O", 0.992, 0.9157, 0.7878], ["B", 0.1276, 0.8567, 0.7044], ["B", 0.6393, 0.1308, 0.827], ["B", 0.3552, 0.3465, 0.7231], ["B", 0.3295, 0.1478, 0.7538], ["Al", 0.83, 0.0906, 0.8473], ["O", 0.6661, 0.6575, 0.645], ["O", 0.196, 0.58, 0.7274], ["O", 0.475, 0.4571, 0.6089], ["Al", 0.7386, 0.2696, 0.9416], ["O", 0.1475, 0.317, 0.9629], ["O", 0.9647, 0.0027, 0.6095], ["O", 0.336, 0.4698, 0.8348], ["O", 0.7299, 0.8912, 0.8376], ["O", 0.3242, 0.6416, 0.6086], ["B", 0.5515, 0.993, 0.9391], ["O", 0.2951, 0.5257, 0.6512], ["O", 0.3231, 0.2682, 0.7473], ["O", 0.727, 0.018, 0.695], ["O", 0.0648, 0.3454, 0.9164], ["O", 0.224, 0.9951, 0.7101], ["O", 0.2351, 0.049, 0.7725], ["B", 0.8222, 0.0698, 0.6713], ["B", 0.9876, 0.3917, 0.7799], ["B", 0.8799, 0.761, 0.6835], ["O", 0.6648, 0.3354, 0.9663], ["O", 0.6248, 0.3895, 0.676], ["O", 0.6353, 0.8053, 0.7755], ["B", 0.4114, 0.3264, 0.623], ["O", 0.8527, 0.5895, 0.8845], ["B", 0.5602, 0.5075, 0.7928], ["O", 0.3103, 0.6615, 0.9672], ["O", 0.8257, 0.995, 0.6498], ["O", 0.768, 0.7316, 0.8673], ["O", 0.1365, 0.0243, 0.8789], ["B", 0.8347, 0.3346, 0.7397], ["O", 0.6605, 0.8205, 0.9654], ["O", 0.0136, 0.5276, 0.6079], ["O", 0.5707, 0.3878, 0.7952], ["O", 0.3465, 0.1951, 0.6096], ["O", 0.5043, 0.6407, 0.6804], ["O", 0.5121, 0.4159, 0.9223], ["O", 0.1935, 0.7659, 0.7015], ["B", 0.6396, 0.6759, 0.6722], ["B", 0.3467, 0.8365, 0.6911], ["B", 0.1631, 0.9883, 0.9641], ["O", 0.1653, 0.8593, 0.9672], ["B", 0.8033, 0.6986, 0.6362], ["O", 0.1875, 0.3786, 0.6105], ["B", 0.3665, 0.0327, 0.717], ["O", 0.8197, 0.4131, 0.9187], ["O", 0.5579, 0.1922, 0.8191], ["O", 0.8338, 0.1372, 0.6089], ["B", 0.7814, 0.8654, 0.8614], ["B", 0.7002, 0.3398, 0.6611], ["O", 0.1875, 0.5975, 0.9249], ["O", 0.826, 0.4582, 0.7441], ["B", 0.9742, 0.5272, 0.6659], ["O", 0.0584, 0.1326, 0.9262], ["Al", 0.7403, 0.6054, 0.8378], ["B", 0.5277, 0.5288, 0.938], ["B", 0.051, 0.2263, 0.8051], ["B", 0.1809, 0.597, 0.9531], ["B", 0.2676, 0.5123, 0.6229], ["B", 0.9311, 0.7688, 0.7904], ["O", 0.5409, 0.8672, 0.9282], ["O", 0.4268, 0.6765, 0.7468], ["O", 0.5293, 0.5507, 0.7688], ["O", 0.2682, 0.2369, 0.8517], ["O", 0.9028, 0.218, 0.6791], ["B", 0.1126, 0.0456, 0.7832], ["O", 0.7644, 0.244, 0.718], ["B", 0.3479, 0.3826, 0.8543], ["B", 0.4793, 0.3432, 0.6755], ["O", 0.1155, 0.1731, 0.7878]]}, "definitions": "The barrier for holes is the channel's valence edge less the insulator's, and that for electrons is the insulator's conduction edge less the channel's. By our own rule, the glass's valence edge passes over one filled level for every 20 anions, which in oxides usually puts it 0.2 to 0.7 eV under the highest, and with nitrogen can put it further. Its conduction edge passes over up to as many empty levels that are spread over fewer than ten atoms.", "run_times": ["r²SCAN and HSE06 on the channel's crystal (8 atoms): 8 s on 16 vCPUs (Intel Xeon).", "melt, quench and vibrations of the glass with PET-MAD, 6 runs (130 atoms): 1,109 to 1,446 s each on 4 vCPUs (Intel Xeon).", "r²SCAN relaxation of the glass in the DFT code, 6 runs (130 atoms): 233 to 2,054 s each on 16 vCPUs (AMD EPYC, Intel Xeon).", "levels of the glass in the DFT code, once with HSE06 and twice with dielectric-dependent PBE0, 6 runs (130 atoms): 219 to 491 s each on 16 vCPUs (AMD EPYC, Intel Xeon).", "melt and quench of the insulator on the channel with PET-MAD, 10 runs (305 atoms): 777 to 4,238 s each on 16 vCPUs (AMD EPYC, Intel Xeon).", "r²SCAN relaxation of the stack in the DFT code, 10 runs (401 atoms): 244 to 392 s each on 16 vCPUs (AMD EPYC, Intel Xeon)."]}